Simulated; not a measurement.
{"formula": "CuAlOTe", "space_group": "P4/nmm", "property": "magnetic ground state among collinear orders", "method": {"name": "r²SCAN", "program": "dft", "known_error": "On metals with no moment on V to Ni or in an f shell in our tests, it told rightly whether a magnet has a net moment or is an antiferromagnet in 4 of 7, gave moments to 7 of 18 that have no magnetic order, and made weak magnets' moments several times too large. Its competing phases and elements may have used any of our builds. Put on one zero, their energies agreed within 0.13 meV per atom in nine of ten, but about one magnetic run in fifty ended in another state."}, "notes": ["The moments are spins alone, and a site's is that within a sphere whose radius is about 0.4 of its atom's shortest bond.", "The values leave out spin–orbit coupling."], "caution": "Some of these results are doubtful; see the notes after them.", "structure": {"origin_choice": 2, "cell": {"a": 3.589, "c": 9.859}, "sites": [["Cu", "2a", 0.75, 0.25, 0], ["Al", "2c", 0.25, 0.25, 0.4225], ["O", "2b", 0.75, 0.25, 0.5], ["Te", "2c", 0.25, 0.25, 0.8072]], "relaxed_in": "r²SCAN", "starting_structure": "a calculated one from the Open Quantum Materials Database"}, "values": {"magnetic_order": "antiferromagnetic", "kind_of_order_is_decided_in_this_method": false, "net_moment_μB_per_formula_unit": 0.0, "site_moments_μB": {"Cu": [0.02, -0.02], "Al": [0.07, -0.07], "Te": [0.02, -0.02]}, "list_of_orders": [{"order": "the ground state's order (spins opposed in all of the Al–Al pairs at 2.96 Å and none at 3.59 Å)", "energy_meV_per_magnetic_atom": -1.2}, {"order": "parallel spins", "energy_meV_per_magnetic_atom": 0}, {"order": "spins opposed in none of the Al–Al pairs at 2.96 Å, all of the Al–Te pairs at 3.39 Å and none of the Al–Al pairs at 3.59 Å", "energy_meV_per_magnetic_atom": 18.3}]}, "ground_state": {"method": "r²SCAN", "program": "dft", "energy_above_hull_meV_per_atom": 461}, "notes_on_the_results": {"notes": ["By their coarse meshes of k-points, the list's energies can be several meV off.", "The magnetic order is undecided, since the lowest states are too close to rank with confidence. One of them has a net moment of 0.5 μB per formula unit, and the values are for another. Spins are opposed in all of the Al–Al pairs at 2.96 Å and in none at 3.59 Å. Each spin is spread over several atoms or lies between them. The spin density's absolute value adds up to 0.52 μB per formula unit, and the moments within atomic spheres, without their signs, to 0.10. The state that counts as parallel spins has a net moment of 0.46 μB per formula unit. DFT often gives a metal weak moments that the real one lacks, so this one's may not be real.", "This is the lowest state found from seven collinear starts. The list's distances and energies, per Al, are from rougher runs with fewer k-points, on the structure relaxed from parallel spins. With the two compared states relaxed and with the full k-points, this state lies 2.2 meV per Al below parallel spins. Most of the moment lies outside the spheres of the atoms that count as magnetic, so these energies aren't couplings between those atoms' spins. The list leaves out the starts that lost their opposed spins, or that were compared only on other k-points, and some higher states. On the structure relaxed from parallel spins, this order lies 1.9 meV per Al below them with the full k-points, and 4.6 below them with a finer mesh.", "In a separate calculation of its elastic constants at 0 K, a strain lowered the structure's energy, so it came out mechanically unstable. These values are for it undistorted. That separate calculation had parallel spins, on the nearly identical structure to which they relax."]}}